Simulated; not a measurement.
{"series": "A metal's adatom takes a ligand from the terrace and desorbs (the metal and its face: Pt on Pt(111); the element that it takes: Cl; the atoms of that element that it already has: 1; its other ligands, which are O atoms: 0)", "what_changes": "the atoms of that element on the cell's terrace", "about": "These values are gathered from the members' own records, and the series may have further members that aren't given here. A pair of members is compared in the methods that have both. The methods disagree on it if two put it in opposite orders, each by more than any stated margin, and it's otherwise too close to tell if one is within that margin. Signs are counted likewise. A percentage is null where the mean size is within the margin. Agreement between methods doesn't show that they're right.", "quantities": [{"quantity": "the barrier to the ligand's uptake, from the lowest earlier minimum, in eV", "methods_and_checks": ["Plane-wave PAW DFT on slabs in the DFT code, with no zero-point terms. A learned potential proposed the structures, r²SCAN+rVV10 converged them, and any other method is a single point on those. This sort of step hasn't been checked against measurements. In a related check of 14 measured bonds of H, O, Cl and I atoms to metals, r²SCAN+rVV10 overbound by a mean 12% (28% in the four with a halogen), where RPBE erred by 5%. RPBE has no dispersion term, so can put a state that dispersion binds, as it does a large adsorbed molecule, far too high. The methods' agreement is therefore also counted without it. Each member's path starts from just one arrangement. So a difference of several tenths of an eV, or as much as a barrier itself, may only reflect the side from which the ligand comes, or a missed path."], "members": [{"member": "1", "note": "Its own record lists a doubt. The barrier's saddle is that of the approach across the terrace, with the new bond's atoms still 3.8 Å apart. Its path ends 0.35 eV above the lowest adsorbed product found.", "r²SCAN+rVV10": 0.29, "rev-vdW-DF2": 0.19, "RPBE": 0.05}, {"member": "4", "note": "Its own record lists a doubt. It counts from a form of the surface 0.14 eV below the prepared one. The barrier's saddle is that of the approach across the terrace, with the new bond's atoms still 4.0 Å apart. Its path ends 0.37 eV above the lowest adsorbed product found.", "r²SCAN+rVV10": 0.11, "rev-vdW-DF2": 0.1, "RPBE": 0.1}, {"member": "6", "note": "Its own record lists a doubt. The barrier's saddle is that of the approach across the terrace, with the new bond's atoms still 3.4 Å apart. Its path ends 0.35 eV above the lowest adsorbed product found.", "r²SCAN+rVV10": 0.08, "rev-vdW-DF2": 0.09, "RPBE": 0.1}], "agreement": {"margin": 0.03, "all methods but RPBE": {"on_each_member's_sign": {"agree": 3, "disagree": 0}, "on_each_pair's_order": {"agree": 2, "disagree": 0, "too_close_to_tell": 1}}, "all methods": {"on_each_member's_sign": {"agree": 3, "disagree": 0}, "on_each_pair's_order": {"agree": 0, "disagree": 2, "too_close_to_tell": 1}}, "rev-vdW-DF2 against r²SCAN+rVV10": {"on_each_member's_sign": {"agree": 3, "disagree": 0}, "on_each_pair's_order": {"agree": 2, "disagree": 0, "too_close_to_tell": 1}, "mean_difference": -0.0333, "mean_absolute_difference_as_percent_of_the_mean_size": 25.0, "mean_absolute_difference_in_changes_between_members_as_percent_of_their_mean_size": 52.4}, "RPBE against r²SCAN+rVV10": {"on_each_member's_sign": {"agree": 3, "disagree": 0}, "on_each_pair's_order": {"agree": 0, "disagree": 2, "too_close_to_tell": 1}, "mean_difference": -0.0767, "mean_absolute_difference_as_percent_of_the_mean_size": 56.3, "mean_absolute_difference_in_changes_between_members_as_percent_of_their_mean_size": 123.8}}}, {"quantity": "the reaction energy of the ligand's uptake, to the lowest adsorbed product found, in eV", "methods_and_checks": ["Plane-wave PAW DFT on slabs in the DFT code, with no zero-point terms. A learned potential proposed the structures, r²SCAN+rVV10 converged them, and any other method is a single point on those. This sort of step hasn't been checked against measurements. In a related check of 14 measured bonds of H, O, Cl and I atoms to metals, r²SCAN+rVV10 overbound by a mean 12% (28% in the four with a halogen), where RPBE erred by 5%. RPBE has no dispersion term, so can put a state that dispersion binds, as it does a large adsorbed molecule, far too high. The methods' agreement is therefore also counted without it."], "members": [{"member": "1", "note": "Its own record lists a doubt.", "r²SCAN+rVV10": -0.18, "rev-vdW-DF2": -0.19, "RPBE": -0.04}, {"member": "4", "note": "Its own record lists a doubt. It counts from a form of the surface 0.14 eV below the prepared one.", "r²SCAN+rVV10": -0.39, "rev-vdW-DF2": -0.34, "RPBE": -0.12}, {"member": "6", "note": "Its own record lists a doubt.", "r²SCAN+rVV10": -0.48, "rev-vdW-DF2": -0.39, "RPBE": -0.09}], "agreement": {"margin": 0.03, "all methods but RPBE": {"on_each_member's_sign": {"agree": 3, "disagree": 0}, "on_each_pair's_order": {"agree": 3, "disagree": 0}}, "all methods": {"on_each_member's_sign": {"agree": 3, "disagree": 0}, "on_each_pair's_order": {"agree": 2, "disagree": 0, "too_close_to_tell": 1}}, "rev-vdW-DF2 against r²SCAN+rVV10": {"on_each_member's_sign": {"agree": 3, "disagree": 0}, "on_each_pair's_order": {"agree": 3, "disagree": 0}, "mean_difference": 0.0433, "mean_absolute_difference_as_percent_of_the_mean_size": 14.3, "mean_absolute_difference_in_changes_between_members_as_percent_of_their_mean_size": 33.3}, "RPBE against r²SCAN+rVV10": {"on_each_member's_sign": {"agree": 3, "disagree": 0}, "on_each_pair's_order": {"agree": 2, "disagree": 0, "too_close_to_tell": 1}, "mean_difference": 0.267, "mean_absolute_difference_as_percent_of_the_mean_size": 76.2, "mean_absolute_difference_in_changes_between_members_as_percent_of_their_mean_size": 83.3}}}, {"quantity": "the desorption energy of the lowest adsorbed product found, in eV", "methods_and_checks": ["Plane-wave PAW DFT on slabs in the DFT code, with no zero-point terms. A learned potential proposed the structures, r²SCAN+rVV10 converged them, and any other method is a single point on those. This sort of step hasn't been checked against measurements. In a related check of 14 measured bonds of H, O, Cl and I atoms to metals, r²SCAN+rVV10 overbound by a mean 12% (28% in the four with a halogen), where RPBE erred by 5%. RPBE has no dispersion term, so can put a state that dispersion binds, as it does a large adsorbed molecule, far too high. The methods' agreement is therefore also counted without it."], "members": [{"member": "1", "note": "Its own record lists a doubt.", "r²SCAN+rVV10": 3.72, "rev-vdW-DF2": 3.32, "RPBE": 1.86}, {"member": "4", "note": "Its own record lists a doubt.", "r²SCAN+rVV10": 3.57, "rev-vdW-DF2": 3.25, "RPBE": 1.78}, {"member": "6", "note": "Its own record lists a doubt.", "r²SCAN+rVV10": 3.61, "rev-vdW-DF2": 3.29, "RPBE": 1.6}], "agreement": {"margin": 0.03, "all methods but RPBE": {"on_each_member's_sign": {"agree": 3, "disagree": 0}, "on_each_pair's_order": {"agree": 2, "disagree": 0, "too_close_to_tell": 1}}, "all methods": {"on_each_member's_sign": {"agree": 3, "disagree": 0}, "on_each_pair's_order": {"agree": 1, "disagree": 1, "too_close_to_tell": 1}}, "rev-vdW-DF2 against r²SCAN+rVV10": {"on_each_member's_sign": {"agree": 3, "disagree": 0}, "on_each_pair's_order": {"agree": 2, "disagree": 0, "too_close_to_tell": 1}, "mean_difference": -0.347, "mean_absolute_difference_as_percent_of_the_mean_size": 9.5, "mean_absolute_difference_in_changes_between_members_as_percent_of_their_mean_size": 53.3}, "RPBE against r²SCAN+rVV10": {"on_each_member's_sign": {"agree": 3, "disagree": 0}, "on_each_pair's_order": {"agree": 2, "disagree": 1}, "mean_difference": -1.89, "mean_absolute_difference_as_percent_of_the_mean_size": 51.9, "mean_absolute_difference_in_changes_between_members_as_percent_of_their_mean_size": 146.7}}}, {"quantity": "the reaction energy, to the product in the gas, in eV", "methods_and_checks": ["Plane-wave PAW DFT on slabs in the DFT code, with no zero-point terms. A learned potential proposed the structures, r²SCAN+rVV10 converged them, and any other method is a single point on those. This sort of step hasn't been checked against measurements. In a related check of 14 measured bonds of H, O, Cl and I atoms to metals, r²SCAN+rVV10 overbound by a mean 12% (28% in the four with a halogen), where RPBE erred by 5%. RPBE has no dispersion term, so can put a state that dispersion binds, as it does a large adsorbed molecule, far too high. The methods' agreement is therefore also counted without it."], "members": [{"member": "1", "note": "Its own record lists a doubt.", "r²SCAN+rVV10": 3.54, "rev-vdW-DF2": 3.13, "RPBE": 1.83}, {"member": "4", "note": "Its own record lists a doubt. It counts from a form of the surface 0.14 eV below the prepared one.", "r²SCAN+rVV10": 3.19, "rev-vdW-DF2": 2.92, "RPBE": 1.66}, {"member": "6", "note": "Its own record lists a doubt.", "r²SCAN+rVV10": 3.13, "rev-vdW-DF2": 2.9, "RPBE": 1.52}], "agreement": {"margin": 0.03, "all methods but RPBE": {"on_each_member's_sign": {"agree": 3, "disagree": 0}, "on_each_pair's_order": {"agree": 2, "disagree": 0, "too_close_to_tell": 1}}, "all methods": {"on_each_member's_sign": {"agree": 3, "disagree": 0}, "on_each_pair's_order": {"agree": 2, "disagree": 0, "too_close_to_tell": 1}}, "rev-vdW-DF2 against r²SCAN+rVV10": {"on_each_member's_sign": {"agree": 3, "disagree": 0}, "on_each_pair's_order": {"agree": 2, "disagree": 0, "too_close_to_tell": 1}, "mean_difference": -0.303, "mean_absolute_difference_as_percent_of_the_mean_size": 9.2, "mean_absolute_difference_in_changes_between_members_as_percent_of_their_mean_size": 43.9}, "RPBE against r²SCAN+rVV10": {"on_each_member's_sign": {"agree": 3, "disagree": 0}, "on_each_pair's_order": {"agree": 3, "disagree": 0}, "mean_difference": -1.62, "mean_absolute_difference_as_percent_of_the_mean_size": 49.2, "mean_absolute_difference_in_changes_between_members_as_percent_of_their_mean_size": 43.9}}}]}